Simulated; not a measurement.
{"formula": "TiCr2Co9", "space_group": "R3m", "property": "magnetic ground state among collinear orders", "method": {"name": "r²SCAN", "program": "dft", "known_error": "On metals of V to Ni other than oxides and halides in our tests, it told rightly whether a magnet has a net moment or is an antiferromagnet in 82 of 96, made strong magnets' net moments 14% too large on average, and gave moments to 13 of 22 that have no magnetic order. Its competing phases and elements may have used any of our builds. Put on one zero, their energies agreed within 0.13 meV per atom in nine of ten, but about one magnetic run in fifty ended in another state."}, "notes": ["The moments are spins alone, and a site's is that within a sphere whose radius is about 0.4 of its atom's shortest bond.", "A label such as Cr1 counts that element's sites, in the structure's order.", "Moments that are too large can reverse the polarisation's sign, as they do in iron.", "r²SCAN puts the magnetic metals Cr, Fe and Co too low in energy beside many of their compounds, so one that has been made can seem unstable, most of all where that element is among its competing phases.", "In our tests r²SCAN made most magnetic metals' net moments too large, a few by over half. A weak moment can be several times too large, and even a large one may not be real."], "caution": "Some of these results are doubtful; see the notes after them.", "values": {"magnetic_order": "ferrimagnetic", "kind_of_order_is_decided_in_this_method": true, "net_moment_μB_per_formula_unit": 5.16, "magnetisation_T": 0.45, "site_moments_μB": {"Ti": -0.58, "Cr1": -2.78, "Cr2": -2.61, "Co1": 1.42, "Co2": 1.41, "Co3": 1.38}, "spin_polarisation_at_fermi_level_percent": -69, "list_of_orders": [{"order": "the ground state's order (spins opposed in none of the Co1–Co2 pairs at 2.46 Å, all of the Co3–Cr2 pairs at 2.47 Å, none of the Co2–Co3 pairs at 2.50 Å, all of the Co3–Cr1 pairs at 2.51 Å and all of the Co1–Cr1 pairs at 2.51 Å)", "energy_meV_per_magnetic_atom": 0}, {"order": "spins opposed in none of the Co1–Co2 pairs at 2.46 Å, all of the Co3–Cr2 pairs at 2.47 Å, none of the Co2–Co3 pairs at 2.50 Å, none of the Co3–Cr1 pairs at 2.51 Å and none of the Co1–Cr1 pairs at 2.51 Å (1.2 to 2.6 μB on Cr)", "energy_meV_per_magnetic_atom": 62}, {"order": "spins opposed in none of the Co1–Co2 pairs at 2.46 Å, all of the Co3–Cr2 pairs at 2.47 Å, none of the Co2–Co3 pairs at 2.50 Å, none of the Co3–Cr1 pairs at 2.51 Å and all of the Co1–Cr1 pairs at 2.51 Å", "energy_meV_per_magnetic_atom": 67}]}, "structure": {"cell": {"a": 5.027, "c": 18.391}, "sites": [["Ti", "3a", 0, 0, 0], ["Cr", "3a", 0, 0, 0.2222], ["Cr", "3a", 0, 0, 0.4392], ["Co", "9b", 0.1622, 0.8378, 0.5523], ["Co", "9b", 0.1612, 0.8388, 0.7774], ["Co", "9b", 0.1706, 0.8294, 0.332]], "relaxed_in": "r²SCAN", "starting_structure": "a calculated one, made by putting other elements into a structure from the Materials Project or the Crystallography Open Database and relaxing it with the learned potential PET-OMat"}, "ground_state": {"method": "r²SCAN", "program": "dft", "energy_above_hull_meV_per_atom": 123}, "notes_on_the_results": {"notes": ["By their coarse meshes of k-points, the list's energies can be several meV off.", "The polarisation is averaged over about 0.1 eV, and is negative since it favours the minority spin.", "Spins are parallel out to 2.45 Å, and opposed in all of the Co3–Cr2 pairs at 2.47 Å and in none of the Co2–Co3 pairs at 2.50 Å.", "This is the lowest state found from 78 collinear starts. The list's distances and energies, per Cr or Co atom, are from rougher runs with fewer k-points, on the structure relaxed from parallel spins. Some spins of a parallel start turned over by themselves, so there is no relaxed parallel state to compare with. The list leaves out further states, from +75 up."]}}